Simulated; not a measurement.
{"formula": "Ca5Sn2Te2", "space_group": "Cmce", "property": "refractive index and optical absorption", "method": {"name": "r²SCAN+rVV10 by independent particles, moved to HSE06's gap, without excitons, local fields, phonons or spin–orbit coupling", "program": "dft", "known_error": "In our tests on 54 crystals with direct gaps over 1.2 eV, it missed the refractive index measured below the gap by 3% on average, while Abbe numbers were about a quarter too high, and absorption near the edge was often only half the measured."}, "notes": ["If p, d or f levels of Te form a band edge, spin–orbit coupling mixes them, which can brighten a weak or forbidden transition, though not one that parity forbids.", "The onsets share the error of HSE06's gap. In our tests on 150 semiconductors to which it gave 1 to 4 eV, HSE06 missed the measured gap by 0.3 eV on average, and was up to about 1 eV too narrow in ionic ones.", "The remaining notes are on the crystal's structure and ground state.", "Without spin–orbit coupling, a narrow gap in r²SCAN+rVV10 of a compound of Sb, Te, Hg or Tl can be too wide as well as too narrow."], "values": {"refractive_index_at_long_wavelengths": 3.28, "electronic_permittivity": 10.7, "refractive_index_at_589_nm": 3.76, "refractive_index_at_589_nm_by_polarisation": {"along a": 3.96, "along b": 3.66, "along c": 3.89}, "birefringence_at_long_wavelengths": 0.241, "birefringence_at_589_nm": 0.294, "abbe_number": null, "onset_of_direct_absorption_at_1_per_μm_eV": 1.43, "onset_above_band_gap_eV": 0.17, "onset_of_direct_absorption_at_10_per_μm_eV": 1.63, "direct_absorption_at_589_nm_per_μm": 53, "efficiency_of_an_ideal_solar_cell_0.5_μm_thick_by_direct_absorption_percent": 28.6}, "structure": {"cell": {"a": 16.113, "b": 8.214, "c": 8.233}, "sites": [["Ca", "4a", 0, 0, 0], ["Ca", "16g", 0.1347, 0.1693, 0.3333], ["Sn", "8f", 0, 0.1264, 0.6263], ["Te", "8d", 0.2057, 0, 0]], "relaxed_in": "r²SCAN+rVV10", "starting_structure": "a guess, made by putting other elements into another crystal's structure, and relaxing or resizing it with learned potentials"}, "ground_state": {"method": "r²SCAN+rVV10", "program": "dft", "energy_above_hull_meV_per_atom": 0, "magnetic_order": "none"}, "notes_on_the_results": {"notes": ["Every transition is moved up by 0.19 eV, which makes the least direct gap 1.33 eV, as in HSE06. The band gap in HSE06 is 1.26 eV, and without phonons nothing is absorbed between the two.", "The transition across r²SCAN+rVV10's least direct gap, at Γ, is forbidden or nearly so: its Kane energy 2|p|²/m is under 0.01 eV. The first transition at that point whose mean Kane energy is 1 eV or more lies 1.15 eV higher.", "The polarisations' onsets lie close together: their spread, from where one reaches 1 per μm to where all do, is 0.06 eV.", "Up to 8 eV, the mean ε₂, smoothed by 0.1 eV, has peaks of 17 at 2.1 eV and 9.9 at 4.9 eV.", "Light of 589 nm lies above the direct gap, so the index there is the real part of a complex one, which we haven't tested and which can change fast with the wavelength. The mean index doesn't rise from 656 nm to 486, where it is 4.62 and 3.09, so it has no Abbe number.", "Sunlight (AM1.5G) offers 37.1 mA/cm² above the band gap of 1.26 eV, of which a film 500 nm thick on a mirror, with no reflection at its front, absorbs 32.3 by direct transitions. With only the radiative loss of a perfect absorber with that gap, a film's efficiency would be 28.6%."]}, "run_times": {"this_property": ["HSE06 single point with band energies (18 atoms, 36 k-points, bands at 4 k-points): 41 s on 32 vCPUs (Intel Xeon).", "r²SCAN+rVV10 single point with independent-particle optics (18 atoms, 36 k-points, 256 bands, k·p interpolation between the k-points): 3.2 min on 4 vCPUs (AMD EPYC).", "r²SCAN+rVV10 single point with independent-particle optics (18 atoms, 36 k-points, 1 k-point for the optics, 79 empty bands): 63 s on 4 vCPUs (AMD EPYC).", "Together these used 39 vCPU-minutes."]}}